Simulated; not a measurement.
{"formula": "LiAlB2O5", "space_group": "C2/c", "property": "lattice thermal conductivity", "of": {"temperature_K": 600}, "method": {"name": "the phonons' Boltzmann equation with three-phonon, four-phonon and isotope scattering, and wave-like tunnelling between branches, on forces from r²SCAN", "program": "The DFT code, phono3py 4.13 and FourPhonon 1.3, with our own scripts for the force constants", "known_error": "In our tests near 300 K, some in PBEsol, crystals that were too anharmonic for this method or had imaginary modes came out at 0.3 to 4 times the measured value."}, "notes": ["The crystal is taken as perfectly ordered, and any mixing of its elements on one kind of site, as in a solid solution, would usually lower the conductivity, and greatly if their masses differ widely.", "An element's sites are numbered in the order in which the structure lists them.", "Wavevectors q are in the reciprocal axes of the conventional cell.", "The remaining notes are on the crystal's structure and ground state.", "The gap in r²SCAN is typically 20 to 30% too narrow, by our tests."], "caution": "Some of these results are doubtful; see the notes after them.", "structure": {"cell": {"a": 9.903, "b": 10.067, "c": 9.334, "beta": 120.03}, "sites": [["Li", "4e", 0, 0.1201, 0.25], ["Li", "4e", 0, 0.6634, 0.25], ["Al", "8f", 0.1956, 0.3472, 0.1515], ["B", "8f", 0.0671, 0.1695, 0.5274], ["B", "8f", 0.2316, 0.4923, 0.9056], ["O", "8f", 0.0576, 0.2219, 0.1085], ["O", "8f", 0.1194, 0.2051, 0.686], ["O", "8f", 0.1409, 0.0707, 0.4827], ["O", "8f", 0.1569, 0.4832, 0.242], ["O", "8f", 0.1863, 0.3905, 0.9669]], "relaxed_in": "r²SCAN", "starting_structure": "a calculated one from the Materials Project"}, "values": {"conductivity_W_per_m_K": null}, "ground_state": {"method": "r²SCAN", "program": "dft", "energy_above_hull_meV_per_atom": 18, "magnetic_order": "none"}, "notes_on_the_results": {"notes": ["The conductivity isn't settled, since the calculation gives its phonons a mean width of 8.6% of their frequencies, which is too wide for the method, whose limit is 8%. That width may be the method's error, since the crystal has stiff bonds, with phonons up to 1560 cm⁻¹, and where such bonds swing, as in a molecular ion, this method can overstate four-phonon scattering. Without four-phonon scattering, whose calculated rates are unsure once they are so high, the mean width would be 4.2%. The fitted force constants give no imaginary phonon.", "The solution itself came to 1.61 W/(m K), as a mean over directions. That and the figures below may be far off, and count as no values. In our tests, crystals that were too anharmonic mostly came out at 0.4 to 0.9 times their measured conductivities, but CuI at 4 times. The force constants were fitted to the forces in 70 randomly displaced supercells, with Born charges found by perturbation theory with r²SCAN.", "By direction, the solution came to 1.35 W/(m K) along a, 1.56 along b and 1.82 along c, and its principal values are 1.35, 1.56 and 1.93. The lowest lies 4° from a.", "The heat capacity is 3.02 MJ/(m³ K). In displacements as large as classical thermal motion's, the cubic forces are 19% of the harmonic ones. The strongest bonds set that figure, which says little of a loosely held atom. Over all the modes, most of which carry little heat, the phonons' widths are on average 8.6% of their frequencies, and would be 4.2% without four-phonon scattering. Four-phonon collisions make 42% of the scattering of those that carry the heat.", "Half of the heat is carried by phonons below 62 cm⁻¹, and nine tenths below 489, in a spectrum that reaches 1560 and whose widest gap runs from 962 to 1080. Half is carried by free paths of over 5.1 nm, in modes that hold 0.55% of the heat capacity. Half is carried by phonons that are faster than 3.0 km/s, and half by those that live longer than 1.5 ps. These medians follow whichever modes still carry the heat, so more scattering can raise them.", "By frequency, in steps of 100 cm⁻¹ from zero, the shares of the heat are 69, 9, 6, 3, 4, 1, 3 and 2%, with 4% above 800. By branch, counted from the lowest at each wavevector, the first 6 carry 24, 27, 16, 2, 1 and 0%, and the other 102 together 31%.", "These are the 8 modes with the largest shares of the heat on this mesh of 90 wavevectors, each with its number of equivalent wavevectors, its frequency, speed and lifetime, and their joint share: branch 2 at q = (0, 1/3, 0), ×2, 49 cm⁻¹, 4.0 km/s, 4.3 ps, 4.7%; branch 3 at q = (0, 1/3, 0), ×2, 63 cm⁻¹, 4.5 km/s, 3.3 ps, 4.6%; branch 3 at q = (0, 0, 1/5), ×2, 62 cm⁻¹, 6.6 km/s, 2.3 ps, 4.4%; branch 1 at q = (0, 0, 1/5), ×2, 26 cm⁻¹, 3.0 km/s, 9.7 ps, 3.9%; branch 2 at q = (0, 1/3, 1/5), ×4, 57 cm⁻¹, 3.9 km/s, 2.4 ps, 3.8%; branch 2 at q = (0, 0, 1/5), ×2, 28 cm⁻¹, 3.2 km/s, 7.8 ps, 3.6%; branch 1 at q = (1/3, 0, 0), ×2, 46 cm⁻¹, 4.0 km/s, 3.5 ps, 3.4%; branch 2 at q = (1/3, 0, −1/5), ×2, 51 cm⁻¹, 3.9 km/s, 3.1 ps, 3.2%. The modes nearest Γ also stand for the longer waves that the mesh misses, so their shares, and those of the lowest frequencies, depend on the mesh. The four-phonon rates are sampled at random, so the lifetime and share of a mode that is scattered mostly that way can be far off.", "It would be 42% higher without four-phonon scattering, 1% higher with one isotope of each element, and the same by relaxation times, which treat every collision as resisting the flow. Tunnelling between modes gives 57% of it, or 0.91 W/(m K), which is left out of the shares of the heat above. Our own correction for the longest sound waves, which phono3py's mesh samples poorly, gives 9% of the conductivity. In grains of 100 nm, whose walls scatter every phonon, it is 1.55 W/(m K), or 96% as much. That includes 0.91 W/(m K) of tunnelling, which was calculated again with the walls' scattering added to the modes' widths. Of the heat in those grains, tunnelling aside, half is carried below 63 cm⁻¹ and nine tenths below 627, and the lowest three branches carry 63%. With tunnelling, the conductivity within such a grain is 1.31 W/(m K) along a, 1.49 along b and 1.76 along c. Tunnelling isn't calculated again for the mean values without four-phonon scattering and with one isotope of each element, but is held at 0.91 W/(m K).", "By the fitted force constants, the lowest optical mode at Γ is 91 cm⁻¹, moving the atoms mostly along b, with 57% of its kinetic energy on O (14% on O1 and 13% on O4), 25% on Al and 16% on B; and the lowest mode of the waves that double the cell, at q = (1/2, 1/2, 0), is 44 cm⁻¹, with 65% of its kinetic energy on O (26% on O4 and 15% on O5), 18% on Al and 13% on B. A mode can be low because its atoms are heavy, so these shares needn't show which atom is held most loosely.", "At 600 K its phonons are strongly damped. Heat then also shifts their frequencies, which is left out, and can change the value by a third or more. The widths and the four-phonon share may be too high, and the conductivity too low, since the crystal has stiff bonds, with phonons up to 1560 cm⁻¹, and where such bonds swing, as in a molecular ion, this method can overstate four-phonon scattering.", "A separate calculation of its harmonic spectrum, by frozen waves, found no imaginary mode at its own wavevectors."]}, "run_times": {"this_property": ["Drawing of randomly displaced supercells: 5 s on 4 vCPUs (AMD EPYC).", "r²SCAN single point, 74 runs: from 7 s (108 atoms, 4 k-points) to 58 s (180 atoms, 4 k-points) on 16 vCPUs, summing to 23 min.", "r²SCAN DFPT permittivity and Born charges with their ground state (36 atoms, 32 k-points, further k-points of its own for the field's response): 63 s on 16 vCPUs (Intel Xeon).", "phono3py and FourPhonon, phonon Boltzmann transport with three-phonon scattering and randomly sampled four-phonon processes, after a fit of force constants to given forces (36 atoms, 90 three-phonon q-points): 17 min on 16 vCPUs (AMD EPYC).", "Together these used 11 vCPU-hours."]}}